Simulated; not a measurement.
{"formula": "Ag4GeP10", "space_group": "R3m", "property": "lattice thermal conductivity", "of": {"temperature_K": 300}, "method": {"name": "the phonons' Boltzmann equation with three-phonon, four-phonon and isotope scattering but none by electrons, and wave-like tunnelling between branches, on forces from r²SCAN", "program": "The DFT code, phono3py 4.13 and FourPhonon 1.3, with our own scripts for the force constants", "known_error": "In our test on six metals, against the lattice's part in published calculations that have the electrons' scattering, three came within 15% and three were about 2 to 4 times too high, and four carbides and nitrides that we checked for their high values were 4 to 9 times too high."}, "notes": ["The crystal is taken as perfectly ordered, and any mixing of its elements on one kind of site, as in a solid solution, would usually lower the conductivity, and greatly if their masses differ widely.", "The conductivity is a mean over directions, for the perfect lattice as it is at 0 K, whether or not that survives to this temperature.", "The force constants were fitted to the forces in 92 randomly displaced supercells, without the long-range forces of Born charges, which need a gap.", "In r²SCAN the crystal has no gap, or one of under 0.1 eV. Heat that electrons carry, which is most of a good metal's, is left out, and so is their scattering of phonons. In our test, InAs, InSb and black phosphorus, whose calculated gaps are under 0.1 eV, came within 13% of their measured conductivities. Cu, TiC and θ-TaN came within 15% of the lattice's part in published calculations that have that scattering, but W was 4 times as high. Al was about 2 to 3.5 times as high as published even without it. TiN, HfN, TaC and NbC, which were checked for their high values, were 4 to 9 times as high as published lattice parts.", "The strongest bonds set the cubic forces' share, which says little of a loosely held atom.", "The carriers' medians are weighted by the heat that each mode carries, and that of the free path needn't be the product of the other two. These medians follow whichever modes still carry the heat, so more scattering can raise them.", "Branches are counted from the lowest at each wavevector.", "The phonons' mesh has 441 wavevectors, and a listed mode's share of the heat is that of all its equivalent wavevectors together. The modes nearest Γ also stand for the longer waves that the mesh misses, so their shares, and those of the lowest frequencies, depend on the mesh.", "Tunnelling between branches is in the conductivity, and is left out of the shares of the heat and of the medians.", "An element's sites are numbered in the order in which the structure lists them.", "The heat capacity and the diffusivity too are the vibrations' alone.", "The supercells' electrons are smeared by 0.2 eV, which weakens any anomaly that comes from the Fermi surface.", "Wavevectors q are in the reciprocal axes of the conventional cell."], "values": {"conductivity_W_per_m_K": 2.0, "conductivity_by_axis_W_per_m_K": {"a": 1.9, "b": 1.9, "c": 2.0}, "isotopically_pure_conductivity_W_per_m_K": 2.0, "conductivity_in_100_nm_grains_W_per_m_K": 1.2, "conductivity_by_axis_within_one_100_nm_grain_W_per_m_K": {"a": 1.3, "b": 1.3, "c": 1.1}, "frequency_below_which_heat_is_carried_in_100_nm_grains_cm-1": {"50%": 44, "90%": 139}, "percent_of_heat_by_the_lowest_three_branches_in_100_nm_grains": 58, "lattice_thermal_diffusivity_mm2_per_s": 1.1, "isochoric_heat_capacity_MJ_per_m3_K": 1.83, "heat_carriers": {"median_free_path_nm": 51, "median_speed_km_per_s": 2.4, "median_lifetime_ps": 14, "percent_of_heat_capacity_that_carries_half_the_heat": 0.3}, "frequency_below_which_heat_is_carried_cm-1": {"50%": 34, "90%": 127}, "percent_of_heat_by_frequency_cm-1": {"0 to 20": 36, "20 to 40": 30, "40 to 60": 8, "60 to 80": 5, "80 to 100": 7, "100 to 120": 3, "120 to 140": 6, "140 to 160": 2, "over 160": 4}, "percent_of_heat_by_branch": {"1": 35, "2": 27, "3": 11, "4": 1, "5": 1, "6": 3, "7 to 45": 21}, "modes_that_carry_the_most_heat": [{"branch": 1, "at": "q = (1/7, 0, 0)", "equivalent_wavevectors": 6, "frequency_cm-1": 18, "speed_km_per_s": 2.5, "lifetime_ps": 92, "percent_of_heat": 11.9}, {"branch": 2, "at": "q = (1/7, 0, 0)", "equivalent_wavevectors": 6, "frequency_cm-1": 20, "speed_km_per_s": 2.6, "lifetime_ps": 64, "percent_of_heat": 8.9}, {"branch": 3, "at": "q = (1/7, 0, 0)", "equivalent_wavevectors": 6, "frequency_cm-1": 37, "speed_km_per_s": 4.4, "lifetime_ps": 14, "percent_of_heat": 5.5}, {"branch": 1, "at": "q = (0, 0, 1/3)", "equivalent_wavevectors": 2, "frequency_cm-1": 15, "speed_km_per_s": 2.4, "lifetime_ps": 170, "percent_of_heat": 5.4}, {"branch": 2, "at": "q = (0, 0, 1/3)", "equivalent_wavevectors": 2, "frequency_cm-1": 15, "speed_km_per_s": 2.4, "lifetime_ps": 170, "percent_of_heat": 5.4}, {"branch": 1, "at": "q = (1/7, 0, 1/3)", "equivalent_wavevectors": 6, "frequency_cm-1": 20, "speed_km_per_s": 2.0, "lifetime_ps": 57, "percent_of_heat": 3.9}, {"branch": 1, "at": "q = (0, 1/7, 1/3)", "equivalent_wavevectors": 6, "frequency_cm-1": 28, "speed_km_per_s": 2.5, "lifetime_ps": 25, "percent_of_heat": 2.7}, {"branch": 2, "at": "q = (1/7, 0, 1/3)", "equivalent_wavevectors": 6, "frequency_cm-1": 28, "speed_km_per_s": 3.0, "lifetime_ps": 17, "percent_of_heat": 2.5}], "heat_capacity_weighted_anharmonic_linewidth_percent_of_frequency": 2.8, "cubic_forces_at_classical_thermal_displacements_percent_of_harmonic": 17, "four_phonon_percent_of_heat_carrying_phonons_scattering": 12, "tunnelling_percent_of_conductivity": 8}, "structure": {"cell": {"a": 7.408, "c": 18.651}, "sites": [["Ag", "3a", 0, 0, 0], ["Ag", "9b", 0.1318, 0.8682, 0.4638], ["Ge", "3a", 0, 0, 0.5884], ["P", "3a", 0, 0, 0.1298], ["P", "9b", 0.1583, 0.8417, 0.3274], ["P", "9b", 0.1732, 0.8268, 0.8329], ["P", "9b", 0.1738, 0.8262, 0.9493]], "relaxed_in": "r²SCAN", "starting_structure": "a calculated one, made by putting other elements into a structure from the Materials Project or the Crystallography Open Database and relaxing it with the learned potential PET-OMat"}, "ground_state": {"method": "r²SCAN", "program": "dft", "energy_above_hull_meV_per_atom": 32, "magnetic_order": "none"}, "notes_on_the_results": {"notes": ["The conductivity would be 14% higher without four-phonon scattering, and unchanged in the relaxation-time approximation.", "Our own correction for the longest sound waves, which phono3py's mesh samples poorly, gives 19% of the conductivity.", "The grains' walls are taken to scatter every phonon. The conductivity in grains includes 0.14 W/(m K) of tunnelling, which was calculated again with the walls' scattering added to the modes' widths. The values by axis within one grain include tunnelling.", "Tunnelling isn't calculated again for the mean values without four-phonon scattering and with one isotope of each element, but is held at 0.16 W/(m K).", "By the fitted force constants, the lowest optical mode at Γ is 60 cm⁻¹, moving the atoms mostly perpendicular to c, with 77% of its kinetic energy on Ag (77% on Ag2) and 23% on P (13% on P3); and the lowest mode of the waves that double the cell, at q = (1/2, 0, 1/2), is 43 cm⁻¹, moving the atoms mostly perpendicular to c, with 78% of its kinetic energy on Ag (72% on Ag2) and 21% on P. A mode can be low because its atoms are heavy, so these shares needn't show which atom is held most loosely.", "A separate calculation of its harmonic spectrum, by frozen waves, found no imaginary mode at its own wavevectors."]}, "run_times": {"this_property": ["Drawing of randomly displaced supercells: 2 s on 4 vCPUs (AMD EPYC).", "r²SCAN single point, 96 runs: from 17 s (75 atoms, 12 k-points) to 73 s (75 atoms, 36 k-points) on 16 vCPUs (AMD EPYC), summing to 50 min.", "phono3py and FourPhonon, phonon Boltzmann transport with three-phonon scattering and randomly sampled four-phonon processes, after a fit of force constants to given forces (15 atoms, 441 three-phonon q-points): 3.2 min on 16 vCPUs (AMD EPYC).", "Together these used 14 vCPU-hours."]}}